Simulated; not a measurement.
{"formula": "Ta3GaB2", "space_group": "P6_3/mmc", "property": "plasma frequency and Fermi velocity", "method": {"name": "r²SCAN", "program": "The DFT code and BoltzTraP2 26.3.1", "known_error": "In our tests on 28 metals, its plasma frequencies missed the measured ones by 13% in the median and were mostly too high, most of all in the magnets Fe and FeSn, at 1.7 and 2.6 times the measured."}, "notes": ["BoltzTraP2 interpolated the bands from 4592 irreducible k-points. The sums over the Fermi surface are at 300 K, without spin–orbit coupling. The plasma frequency is Drude's, unscreened. All electrons are taken to have one mean free path λ, which isn't calculated. Correlations that make electrons heavier are left out."], "structure": {"cell": {"a": 3.238, "c": 18.461}, "sites": [["Ta", "2a", 0, 0, 0], ["Ta", "4f", "1/3", "2/3", 0.1372], ["Ga", "2b", 0, 0, 0.25], ["B", "4f", "1/3", "2/3", 0.573]], "relaxed_in": "r²SCAN", "starting_structure": "a calculated one from the Open Quantum Materials Database"}, "values": {"plasma_frequency_eV": 3.41, "rms_fermi_velocity_1e5_m_per_s": 4.88, "resistivity_times_mean_free_path_1e-16_ohm_m2": 22.9, "lowest_plasma_frequency_eV": 3.26, "highest_plasma_frequency_eV": 3.71, "resistivity_times_mean_free_path_along_best_axis_1e-16_ohm_m2": 18.9, "resistivity_times_mean_free_path_along_worst_axis_1e-16_ohm_m2": 25.6}, "ground_state": {"method": "r²SCAN", "program": "dft", "energy_above_hull_meV_per_atom": 104, "magnetic_order": "none"}, "notes_on_the_results": {"notes": ["The plasma frequency is 3.26 eV in the ab plane and 3.71 along c, with a root mean square of 3.41. On their own k-mesh, these sums have 0.26 states per eV and atom at the Fermi level.", "The resistivity times λ is 25.6 × 10⁻¹⁶ Ω m² in the ab plane and 18.9 along c, with a harmonic mean of 22.9."]}, "run_times": {"this_property": ["r²SCAN single point with band energies (12 atoms, 432 k-points, bands at 48 k-points): 22 s on 4 vCPUs (Intel Xeon).", "r²SCAN single point with band energies, 12 runs (12 atoms, 432 k-points): from 8 s (bands at 132 k-points) to 39 s (bands at 1,530 k-points) on 16 vCPUs, summing to 3.6 min.", "BoltzTraP2, band interpolation and Boltzmann transport, 5 runs (12 atoms, 6 bands): from 4 s (48 irreducible k-points) to 26 s (1,740 irreducible k-points) on 4 vCPUs (Intel Xeon), summing to 49 s.", "BoltzTraP2, band interpolation and Boltzmann transport (12 atoms, 6 bands, 4,592 irreducible k-points): 1.9 min on 32 vCPUs (AMD EPYC).", "Together these used 2.1 vCPU-hours."]}}